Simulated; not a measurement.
{"material": "amorphous Si₀.₉Ho₀.₁O₁.₉₅ on Si", "family": "amorphous insulators on silicon, germanium and other cubic channels", "design": {"channel": "Si", "host": "Si", "guest": "Ho", "share": 0.1, "nitrogen": 0}, "what": "one periodic stack of amorphous Si₀.₉Ho₀.₁O₁.₉₅ and Si(001), with two interfaces", "formula": "Ho4O98Si126", "method": "A stack is periodic, with two abrupt interfaces on Si(001), and has no native oxide, interlayer, hydrogen or fixed charge. The insulator has just enough extra anions to take the electrons of the faces' cut bonds. The insulator was melted and quenched between the faces by the learned potential PET-MAD, with every mass set to 25 u, under restraints that keep the channel whole, its back bonds free of anions, the anions apart and the film unpolarised. Then r²SCAN relaxed it for up to about eight steps at one k-point, with the channel's inner planes held, and lined up the two sides by the potentials at their atoms. The insulator's edges are medians over 6 cells of the glass alone, which PET-MAD quenched and r²SCAN relaxed. They are from PBE0 with 1/ε∞ of exact exchange, in one snapshot of PET-MAD's zero-point and 300 K vibrations. The channel's edges are HSE06's at r²SCAN's lattice, with the valence edge raised as spin–orbit coupling raises r²SCAN's. The code is our DFT code, but for the channel's lattice and spin–orbit shift and the glass's ε∞, which are VASP's.", "check_against_measurements": {"summary": "This method failed its check, against internal photoemission from one group on 12 channels and photoemission from seven groups on silicon. Between channels, a change in the insulator's conduction edge over the channel's valence edge was 0.68 eV off (root mean square), where 0.5 was allowed and predicting no change gives 0.70. A change of insulator was 0.69 eV off for electrons, against 0.64, and 0.87 for holes, against 0.92. Without silica, both were about twice as far off as predicting no change. Against internal photoemission, the conduction edges of insulators other than silica lay 0.5 eV too low on silicon, on average, and 0.5 eV too high on germanium. Barriers for holes were 0.7 eV too high on average, and Al₂O₃'s and HfO₂'s on silicon 0.9 to 2.3 eV too high. Nine of the alloy channels weren't compared, SiGe among them. The channel's gap, which the barrier for electrons subtracts, is unchecked, as are the density, the permittivity and the bonds.", "properties": {}}, "known_limit": "Where our DFT code holds a lanthanide's 4f shell in the core, it uses pslibrary's PAW files with an added f projector. That projector was set by agreement with VASP, so a repeat in VASP isn't wholly independent.", "caveats": ["The potential feels no long-range field, and it sets where the ions near the interface end up, and so the interface's dipole. Melting eight pairs again in r²SCAN moved their mean barriers by up to 0.7 eV, and the standard errors leave that out.", "A stack has a gap if r²SCAN gives it over 0.3 eV at its one k-point. The others are averaged in, and the mean is unsound if they are the majority.", "The learned potential treated Ho as Y. DFT has Ho with its 4f shell in the core, so the edges leave out any 4f levels.", "By our own rule, a cell is partly crystallised if its cations' strongest Bragg peak is over half a perfect crystal's. Glassy ones have 0.15 to 0.4 of it, and some lie between.", "The hybrid's gaps of these glasses can miss those of real films by about 2 eV either way. Silica's is 9.9 eV against a measured 8.9 (Afanas'ev and Stesmans, 2000)."], "against_photoemission": "This very pair wasn't compared. In the check's SiO₂ on Si, the insulator's conduction edge over the channel's valence edge is 0.11 eV below the median of 3 series of measurements (whose values span 0.2 eV), and the barrier for holes is 1.13 eV above the median of 5 series of measurements (whose values span 0.5 eV). This design may miss by another amount.", "this_stack": {"electron_barrier_ev": 1.942, "hole_barrier_ev": 5.644, "r2scan_gap_at_one_k_point_ev": 1.02}, "mean_of_all_stacks": {"electron_barrier_ev": 2.979, "hole_barrier_ev": 4.605, "percent_with_a_gap": 50.0}, "partly_crystallised": false, "strongest_bragg_peak_of_the_cations": 0.163, "mean_atom_of_the_channel_faces": {"bonds_to_insulator_anions": 2.0, "bonds_to_insulator_cations": 0.0, "bonds_along_the_face": 0.0, "share_with_under_four_bonds": 0.0}, "largest_force_left_ev_angstrom": 0.103, "quench_ps": 13.8, "structure_from_learned_potential": {"lattice_angstrom": [[10.88, 0.0, 0.0], [0.0, 10.88, 0.0], [0.0, 0.0, 32.447]], "sites_fractional": [["Si", 0.0198, 0.9988, 0.4195], ["Si", 0.216, 0.221, 0.4215], ["Si", 0.9792, 0.5081, 0.424], ["Si", 0.2872, 0.7742, 0.4161], ["Si", 0.481, 0.9925, 0.422], ["Si", 0.7924, 0.2755, 0.4234], ["Si", 0.5013, 0.5185, 0.4172], ["Si", 0.7104, 0.7278, 0.421], ["Si", 0.1203, 0.3832, 0.3825], ["Si", 0.3713, 0.13, 0.3796], ["Si", 0.1301, 0.8694, 0.3763], ["Si", 0.378, 0.629, 0.3721], ["Si", 0.6236, 0.3666, 0.3834], ["Si", 0.8817, 0.123, 0.3796], ["Si", 0.6226, 0.883, 0.3796], ["Si", 0.8668, 0.6319, 0.379], ["Si", 0.0026, 0.2533, 0.3369], ["Si", 0.2523, 0.0011, 0.3356], ["Si", 0.998, 0.7482, 0.3361], ["Si", 0.2463, 0.4976, 0.3362], ["Si", 0.5006, 0.2498, 0.3376], ["Si", 0.7516, 0.0029, 0.3371], ["Si", 0.5057, 0.7569, 0.334], ["Si", 0.7454, 0.4976, 0.3378], ["Si", 0.125, 0.125, 0.2934], ["Si", 0.375, 0.375, 0.2934], ["Si", 0.125, 0.625, 0.2934], ["Si", 0.375, 0.875, 0.2934], ["Si", 0.625, 0.125, 0.2934], ["Si", 0.875, 0.375, 0.2934], ["Si", 0.625, 0.625, 0.2934], ["Si", 0.875, 0.875, 0.2934], ["Si", 0.0, 0.0, 0.2515], ["Si", 0.25, 0.25, 0.2515], ["Si", 0.0, 0.5, 0.2515], ["Si", 0.25, 0.75, 0.2515], ["Si", 0.5, 0.0, 0.2515], ["Si", 0.75, 0.25, 0.2515], ["Si", 0.5, 0.5, 0.2515], ["Si", 0.75, 0.75, 0.2515], ["Si", 0.125, 0.375, 0.2096], ["Si", 0.375, 0.125, 0.2096], ["Si", 0.125, 0.875, 0.2096], ["Si", 0.375, 0.625, 0.2096], ["Si", 0.625, 0.375, 0.2096], ["Si", 0.875, 0.125, 0.2096], ["Si", 0.625, 0.875, 0.2096], ["Si", 0.875, 0.625, 0.2096], ["Si", 0.0, 0.25, 0.1677], ["Si", 0.25, 0.0, 0.1677], ["Si", 0.0, 0.75, 0.1677], ["Si", 0.25, 0.5, 0.1677], ["Si", 0.5, 0.25, 0.1677], ["Si", 0.75, 0.0, 0.1677], ["Si", 0.5, 0.75, 0.1677], ["Si", 0.75, 0.5, 0.1677], ["Si", 0.125, 0.125, 0.1257], ["Si", 0.375, 0.375, 0.1257], ["Si", 0.125, 0.625, 0.1257], ["Si", 0.375, 0.875, 0.1257], ["Si", 0.625, 0.125, 0.1257], ["Si", 0.875, 0.375, 0.1257], ["Si", 0.625, 0.625, 0.1257], ["Si", 0.875, 0.875, 0.1257], ["Si", 0.0084, 0.9939, 0.0851], ["Si", 0.2378, 0.2558, 0.0839], ["Si", 0.0014, 0.498, 0.0833], ["Si", 0.2511, 0.7472, 0.0832], ["Si", 0.5037, 0.9989, 0.085], ["Si", 0.7525, 0.2472, 0.0833], ["Si", 0.5023, 0.5006, 0.085], ["Si", 0.7441, 0.7555, 0.0856], ["Si", 0.1049, 0.3667, 0.0361], ["Si", 0.3799, 0.1341, 0.0495], ["Si", 0.1323, 0.8754, 0.0408], ["Si", 0.3731, 0.6171, 0.0422], ["Si", 0.6366, 0.387, 0.0433], ["Si", 0.8793, 0.1106, 0.0447], ["Si", 0.6241, 0.8772, 0.0406], ["Si", 0.8705, 0.6289, 0.0474], ["Si", 0.9487, 0.2438, 0.9939], ["Si", 0.262, 0.0186, 0.0061], ["Si", 0.9743, 0.7661, 0.0065], ["Si", 0.2702, 0.4642, 0.002], ["Si", 0.4865, 0.2755, 0.0096], ["Si", 0.7782, 0.9742, 0.0005], ["Si", 0.5219, 0.7244, 0.0033], ["Si", 0.7417, 0.5323, 0.9991], ["O", 0.9868, 0.6651, 0.6287], ["O", 0.6847, 0.2548, 0.9094], ["Si", 0.7858, 0.8211, 0.5713], ["Si", 0.3017, 0.335, 0.7148], ["Si", 0.6103, 0.1384, 0.8003], ["O", 0.1214, 0.6737, 0.8996], ["O", 0.7139, 0.7693, 0.4697], ["O", 0.6296, 0.0704, 0.5422], ["O", 0.2448, 0.7567, 0.9654], ["O", 0.0182, 0.5909, 0.4623], ["O", 0.4847, 0.7012, 0.5017], ["O", 0.6899, 0.5774, 0.5192], ["Si", 0.2069, 0.9713, 0.6419], ["O", 0.9014, 0.7761, 0.5453], ["O", 0.766, 0.7386, 0.6137], ["O", 0.568, 0.2058, 0.8409], ["O", 0.5307, 0.0481, 0.4659], ["O", 0.3274, 0.8368, 0.896], ["O", 0.6942, 0.6439, 0.8514], ["O", 0.9573, 0.8026, 0.786], ["O", 0.183, 0.2149, 0.7085], ["O", 0.1738, 0.1202, 0.9845], ["O", 0.7513, 0.1006, 0.8098], ["O", 0.7841, 0.2167, 0.4701], ["O", 0.7929, 0.7044, 0.7399], ["Si", 0.3639, 0.624, 0.4874], ["Ho", 0.2236, 0.4978, 0.8098], ["O", 0.4683, 0.2249, 0.5201], ["O", 0.0184, 0.7195, 0.7104], ["O", 0.217, 0.4953, 0.5998], ["Si", 0.7475, 0.0932, 0.5714], ["O", 0.1222, 0.1059, 0.4291], ["Si", 0.3552, 0.836, 0.9454], ["O", 0.2639, 0.7046, 0.4606], ["O", 0.9447, 0.9876, 0.8369], ["O", 0.393, 0.2175, 0.7214], ["O", 0.3248, 0.1268, 0.8435], ["O", 0.6219, 0.552, 0.7119], ["Si", 0.1645, 0.2328, 0.51], ["O", 0.804, 0.2799, 0.9806], ["O", 0.6312, 0.4016, 0.6428], ["Si", 0.7003, 0.5011, 0.8354], ["Ho", 0.1151, 0.8632, 0.8729], ["O", 0.9547, 0.1639, 0.6902], ["Si", 0.8793, 0.2524, 0.5075], ["O", 0.8064, 0.5221, 0.9551], ["O", 0.8571, 0.3943, 0.5203], ["O", 0.626, 0.625, 0.9926], ["Si", 0.3584, 0.0343, 0.8068], ["O", 0.3049, 0.9012, 0.8233], ["Si", 0.0793, 0.2088, 0.6688], ["O", 0.3803, 0.8839, 0.4312], ["O", 0.2793, 0.0509, 0.7644], ["Si", 0.8465, 0.6173, 0.6218], ["O", 0.8539, 0.1616, 0.5458], ["Si", 0.312, 0.246, 0.8751], ["O", 0.9563, 0.1149, 0.7684], ["Si", 0.6338, 0.7119, 0.5082], ["O", 0.584, 0.1959, 0.6776], ["Si", 0.5056, 0.3169, 0.5569], ["O", 0.1951, 0.1117, 0.5365], ["Si", 0.8959, 0.0735, 0.7245], ["O", 0.5184, 0.8079, 0.8502], ["O", 0.2813, 0.4235, 0.7516], ["O", 0.2506, 0.2544, 0.4693], ["Si", 0.0798, 0.7072, 0.6646], ["O", 0.3486, 0.9667, 0.9679], ["O", 0.2113, 0.2066, 0.9091], ["O", 0.3082, 0.3945, 0.6696], ["O", 0.9406, 0.2332, 0.8414], ["O", 0.8224, 0.5176, 0.586], ["Ho", 0.9142, 0.5863, 0.9049], ["O", 0.0187, 0.4257, 0.8918], ["Si", 0.1907, 0.4591, 0.6464], ["Si", 0.6693, 0.2214, 0.7174], ["O", 0.6022, 0.2318, 0.7619], ["O", 0.1206, 0.0958, 0.6401], ["O", 0.0219, 0.6738, 0.9684], ["Si", 0.9675, 0.3815, 0.848], ["O", 0.278, 0.3632, 0.8494], ["O", 0.2715, 0.5812, 0.5244], ["Si", 0.2709, 0.4627, 0.5545], ["O", 0.7949, 0.9622, 0.5877], ["O", 0.9808, 0.9177, 0.4583], ["O", 0.1001, 0.9917, 0.9187], ["O", 0.3103, 0.6667, 0.8355], ["Si", 0.295, 0.1053, 0.7188], ["O", 0.8143, 0.547, 0.6651], ["Si", 0.6323, 0.7552, 0.8246], ["O", 0.2946, 0.0051, 0.683], ["Si", 0.8982, 0.1173, 0.8144], ["O", 0.5873, 0.7066, 0.7798], ["O", 0.8286, 0.4509, 0.8532], ["O", 0.0839, 0.3485, 0.6514], ["O", 0.8747, 0.8643, 0.9864], ["Si", 0.1208, 0.1269, 0.9373], ["O", 0.7429, 0.0534, 0.9586], ["O", 0.4013, 0.9909, 0.5315], ["Si", 0.2594, 0.979, 0.5475], ["O", 0.6564, 0.8048, 0.546], ["Ho", 0.0399, 0.7689, 0.4983], ["O", 0.8824, 0.3933, 0.4323], ["O", 0.4147, 0.4319, 0.5584], ["O", 0.3788, 0.3658, 0.9905], ["Si", 0.7032, 0.4627, 0.6811], ["O", 0.7205, 0.1796, 0.6117], ["O", 0.2746, 0.9662, 0.5987], ["O", 0.5666, 0.2013, 0.9754], ["Si", 0.1572, 0.6514, 0.9466], ["O", 0.614, 0.6131, 0.4266], ["O", 0.7049, 0.5057, 0.7856], ["Si", 0.9164, 0.7878, 0.7374], ["O", 0.4184, 0.5083, 0.4602], ["O", 0.4393, 0.2747, 0.9008], ["O", 0.022, 0.2358, 0.4957], ["Si", 0.7025, 0.1983, 0.9552], ["Si", 0.8842, 0.8503, 0.8268], ["O", 0.1683, 0.5873, 0.6708], ["O", 0.1433, 0.8398, 0.6539], ["O", 0.9949, 0.2005, 0.948], ["Si", 0.507, 0.0802, 0.5143], ["Si", 0.7527, 0.4682, 0.545], ["O", 0.9294, 0.7723, 0.8658], ["O", 0.4928, 0.2466, 0.6015], ["O", 0.0363, 0.4436, 0.8101], ["O", 0.7517, 0.0995, 0.7231], ["O", 0.505, 0.0299, 0.7957], ["O", 0.4828, 0.7715, 0.9566], ["Si", 0.6084, 0.255, 0.6323], ["O", 0.7478, 0.3467, 0.7097], ["O", 0.7381, 0.858, 0.8204], ["Si", 0.6776, 0.617, 0.7524], ["O", 0.2162, 0.521, 0.9586], ["O", 0.5918, 0.4312, 0.8599], ["O", 0.188, 0.3511, 0.5392], ["Si", 0.5716, 0.2947, 0.8796], ["Si", 0.3725, 0.7895, 0.8493], ["O", 0.1845, 0.8667, 0.5299], ["O", 0.9075, 0.9263, 0.7188], ["O", 0.6448, 0.3682, 0.5547]]}, "structure_after_r2scan": {"lattice_angstrom": [[10.88, 0.0, 0.0], [0.0, 10.88, 0.0], [0.0, 0.0, 32.447]], "sites_fractional": [["Si", 0.0174, 0.9972, 0.4169], ["Si", 0.2139, 0.2182, 0.4187], ["Si", 0.9778, 0.5053, 0.4213], ["Si", 0.2849, 0.7722, 0.413], ["Si", 0.4796, 0.9881, 0.4179], ["Si", 0.7895, 0.274, 0.4205], ["Si", 0.4991, 0.5176, 0.4144], ["Si", 0.7084, 0.726, 0.4185], ["Si", 0.1198, 0.3817, 0.3817], ["Si", 0.3704, 0.1293, 0.3781], ["Si", 0.1274, 0.8675, 0.3748], ["Si", 0.3761, 0.6275, 0.37], ["Si", 0.6218, 0.3651, 0.3824], ["Si", 0.8799, 0.1229, 0.3782], ["Si", 0.6234, 0.8815, 0.3778], ["Si", 0.8657, 0.6311, 0.3778], ["Si", 0.0024, 0.2526, 0.3361], ["Si", 0.2512, 0.9996, 0.3348], ["Si", 0.9964, 0.7465, 0.3349], ["Si", 0.2446, 0.4955, 0.3351], ["Si", 0.4999, 0.2489, 0.3364], ["Si", 0.7517, 0.0026, 0.3359], ["Si", 0.5052, 0.7558, 0.333], ["Si", 0.7444, 0.497, 0.337], ["Si", 0.125, 0.125, 0.2934], ["Si", 0.375, 0.375, 0.2934], ["Si", 0.125, 0.625, 0.2934], ["Si", 0.375, 0.875, 0.2934], ["Si", 0.625, 0.125, 0.2934], ["Si", 0.875, 0.375, 0.2934], ["Si", 0.625, 0.625, 0.2934], ["Si", 0.875, 0.875, 0.2934], ["Si", 0.0, 0.0, 0.2515], ["Si", 0.25, 0.25, 0.2515], ["Si", 0.0, 0.5, 0.2515], ["Si", 0.25, 0.75, 0.2515], ["Si", 0.5, 0.0, 0.2515], ["Si", 0.75, 0.25, 0.2515], ["Si", 0.5, 0.5, 0.2515], ["Si", 0.75, 0.75, 0.2515], ["Si", 0.125, 0.375, 0.2096], ["Si", 0.375, 0.125, 0.2096], ["Si", 0.125, 0.875, 0.2096], ["Si", 0.375, 0.625, 0.2096], ["Si", 0.625, 0.375, 0.2096], ["Si", 0.875, 0.125, 0.2096], ["Si", 0.625, 0.875, 0.2096], ["Si", 0.875, 0.625, 0.2096], ["Si", 0.0, 0.25, 0.1677], ["Si", 0.25, 0.0, 0.1677], ["Si", 0.0, 0.75, 0.1677], ["Si", 0.25, 0.5, 0.1677], ["Si", 0.5, 0.25, 0.1677], ["Si", 0.75, 0.0, 0.1677], ["Si", 0.5, 0.75, 0.1677], ["Si", 0.75, 0.5, 0.1677], ["Si", 0.125, 0.125, 0.1257], ["Si", 0.375, 0.375, 0.1257], ["Si", 0.125, 0.625, 0.1257], ["Si", 0.375, 0.875, 0.1257], ["Si", 0.625, 0.125, 0.1257], ["Si", 0.875, 0.375, 0.1257], ["Si", 0.625, 0.625, 0.1257], ["Si", 0.875, 0.875, 0.1257], ["Si", 0.0079, 0.9947, 0.0842], ["Si", 0.2386, 0.2536, 0.0831], ["Si", 0.0015, 0.4977, 0.0828], ["Si", 0.251, 0.7483, 0.0822], ["Si", 0.5032, 0.9987, 0.0843], ["Si", 0.752, 0.2479, 0.0828], ["Si", 0.5031, 0.5002, 0.0843], ["Si", 0.7442, 0.7548, 0.085], ["Si", 0.1037, 0.3643, 0.0351], ["Si", 0.381, 0.1336, 0.0473], ["Si", 0.1332, 0.8786, 0.0386], ["Si", 0.3734, 0.6167, 0.0409], ["Si", 0.6374, 0.3869, 0.0417], ["Si", 0.8771, 0.1106, 0.0433], ["Si", 0.6223, 0.875, 0.0391], ["Si", 0.871, 0.6289, 0.0463], ["Si", 0.9478, 0.2395, 0.9912], ["Si", 0.2654, 0.0202, 0.0023], ["Si", 0.9723, 0.7691, 0.0055], ["Si", 0.2696, 0.4624, 0.0017], ["Si", 0.4857, 0.2775, 0.0074], ["Si", 0.7755, 0.9735, 0.9992], ["Si", 0.5242, 0.7192, 0.0011], ["Si", 0.7446, 0.5309, 0.9979], ["O", 0.9904, 0.6487, 0.623], ["O", 0.6839, 0.2493, 0.9061], ["Si", 0.7866, 0.8132, 0.5686], ["Si", 0.2936, 0.3257, 0.7137], ["Si", 0.6028, 0.1175, 0.7954], ["O", 0.1153, 0.6615, 0.899], ["O", 0.7113, 0.767, 0.4676], ["O", 0.628, 0.0592, 0.5385], ["O", 0.241, 0.7559, 0.9626], ["O", 0.0157, 0.5887, 0.4598], ["O", 0.4817, 0.6996, 0.4988], ["O", 0.6838, 0.5687, 0.5141], ["Si", 0.2036, 0.9634, 0.6365], ["O", 0.9007, 0.7673, 0.5421], ["O", 0.7717, 0.7336, 0.6119], ["O", 0.5782, 0.1593, 0.8414], ["O", 0.5333, 0.041, 0.4618], ["O", 0.3263, 0.8292, 0.8939], ["O", 0.6556, 0.623, 0.8452], ["O", 0.9474, 0.7921, 0.7787], ["O", 0.1771, 0.2058, 0.7035], ["O", 0.1855, 0.1213, 0.9769], ["O", 0.743, 0.0686, 0.7983], ["O", 0.7812, 0.212, 0.4671], ["O", 0.7821, 0.7045, 0.7304], ["Si", 0.3605, 0.6228, 0.4844], ["Ho", 0.2076, 0.5, 0.8067], ["O", 0.471, 0.2173, 0.5147], ["O", 0.0109, 0.713, 0.7036], ["O", 0.2282, 0.488, 0.5975], ["Si", 0.7442, 0.0849, 0.568], ["O", 0.1216, 0.1023, 0.4271], ["Si", 0.3556, 0.8302, 0.9435], ["O", 0.2604, 0.7031, 0.4578], ["O", 0.9344, 0.9727, 0.831], ["O", 0.3834, 0.2072, 0.7209], ["O", 0.3185, 0.1561, 0.8288], ["O", 0.6163, 0.5454, 0.7046], ["Si", 0.1615, 0.2311, 0.5069], ["O", 0.8034, 0.2758, 0.9772], ["O", 0.6288, 0.3933, 0.637], ["Si", 0.6933, 0.4885, 0.8273], ["Ho", 0.1077, 0.8475, 0.872], ["O", 0.9491, 0.16, 0.6843], ["Si", 0.876, 0.2469, 0.5043], ["O", 0.81, 0.5146, 0.9536], ["O", 0.8555, 0.3899, 0.5163], ["O", 0.6291, 0.6224, 0.9883], ["Si", 0.3437, 0.0383, 0.8008], ["O", 0.2896, 0.9188, 0.8255], ["Si", 0.0752, 0.2016, 0.6634], ["O", 0.3782, 0.8813, 0.428], ["O", 0.2628, 0.0334, 0.7582], ["Si", 0.8473, 0.6081, 0.6176], ["O", 0.8486, 0.1593, 0.5434], ["Si", 0.3058, 0.2534, 0.8683], ["O", 0.9487, 0.1049, 0.7622], ["Si", 0.631, 0.7062, 0.5052], ["O", 0.5699, 0.195, 0.6742], ["Si", 0.5043, 0.3096, 0.5516], ["O", 0.1962, 0.1112, 0.5335], ["Si", 0.8884, 0.0677, 0.7179], ["O", 0.5015, 0.8053, 0.8394], ["O", 0.2689, 0.4133, 0.7505], ["O", 0.248, 0.2539, 0.4666], ["Si", 0.0789, 0.6979, 0.6592], ["O", 0.3525, 0.9623, 0.9649], ["O", 0.2036, 0.1981, 0.899], ["O", 0.3075, 0.3869, 0.6689], ["O", 0.9128, 0.2236, 0.8336], ["O", 0.8167, 0.5133, 0.5812], ["Ho", 0.9178, 0.57, 0.9035], ["O", 0.0081, 0.4063, 0.886], ["Si", 0.1944, 0.4516, 0.6434], ["Si", 0.6602, 0.2146, 0.7134], ["O", 0.5998, 0.2212, 0.7593], ["O", 0.1145, 0.0861, 0.6355], ["O", 0.0179, 0.6756, 0.967], ["Si", 0.954, 0.3694, 0.842], ["O", 0.2757, 0.3836, 0.8495], ["O", 0.2696, 0.5797, 0.5219], ["Si", 0.2708, 0.4588, 0.5506], ["O", 0.7963, 0.9553, 0.5837], ["O", 0.976, 0.9158, 0.4557], ["O", 0.0953, 0.9878, 0.9138], ["O", 0.2757, 0.6851, 0.8293], ["Si", 0.2866, 0.0948, 0.7142], ["O", 0.8143, 0.5346, 0.6602], ["Si", 0.6153, 0.7403, 0.8176], ["O", 0.292, 0.9993, 0.677], ["Si", 0.8858, 0.1004, 0.8077], ["O", 0.5764, 0.6976, 0.7712], ["O", 0.825, 0.4559, 0.847], ["O", 0.0867, 0.341, 0.6459], ["O", 0.8736, 0.8658, 0.9839], ["Si", 0.1202, 0.1238, 0.9319], ["O", 0.736, 0.0502, 0.9568], ["O", 0.3986, 0.9851, 0.5263], ["Si", 0.2571, 0.9761, 0.5426], ["O", 0.6558, 0.7924, 0.5447], ["Ho", 0.0352, 0.7668, 0.494], ["O", 0.8795, 0.3912, 0.4299], ["O", 0.4144, 0.425, 0.5513], ["O", 0.3781, 0.3663, 0.9873], ["Si", 0.6999, 0.4537, 0.6756], ["O", 0.7106, 0.1665, 0.6091], ["O", 0.2723, 0.9606, 0.5936], ["O", 0.562, 0.207, 0.9711], ["Si", 0.1529, 0.648, 0.9466], ["O", 0.6114, 0.6121, 0.4242], ["O", 0.7092, 0.5046, 0.7777], ["Si", 0.9085, 0.783, 0.7302], ["O", 0.4147, 0.5074, 0.4572], ["O", 0.4375, 0.2644, 0.8925], ["O", 0.0189, 0.2295, 0.493], ["Si", 0.6995, 0.1958, 0.9529], ["Si", 0.8782, 0.8327, 0.8212], ["O", 0.1689, 0.5802, 0.6672], ["O", 0.1415, 0.8306, 0.648], ["O", 0.9957, 0.1963, 0.9452], ["Si", 0.5072, 0.072, 0.5098], ["Si", 0.749, 0.4619, 0.5403], ["O", 0.9283, 0.7517, 0.8589], ["O", 0.4864, 0.241, 0.5964], ["O", 0.0298, 0.4249, 0.8043], ["O", 0.7444, 0.0932, 0.7147], ["O", 0.4879, 0.0223, 0.787], ["O", 0.4817, 0.763, 0.9539], ["Si", 0.6, 0.2471, 0.6282], ["O", 0.7396, 0.3388, 0.7052], ["O", 0.7315, 0.8318, 0.8158], ["Si", 0.6722, 0.613, 0.7447], ["O", 0.2109, 0.5177, 0.9582], ["O", 0.5943, 0.3927, 0.8449], ["O", 0.1823, 0.3502, 0.5362], ["Si", 0.5738, 0.2705, 0.8735], ["Si", 0.3565, 0.7955, 0.8454], ["O", 0.1793, 0.8665, 0.5247], ["O", 0.9028, 0.9211, 0.7111], ["O", 0.644, 0.3592, 0.5503]]}, "definitions": "The barrier for holes is the channel's valence edge less the insulator's, and that for electrons is the insulator's conduction edge less the channel's. By our own rule, the glass's valence edge passes over one filled level for every 20 anions, which in oxides usually puts it 0.2 to 0.7 eV under the highest, and with nitrogen can put it further. Its conduction edge passes over up to as many empty levels that are spread over fewer than ten atoms.", "run_times": ["r²SCAN and HSE06 on the channel's crystal in our DFT code (8 atoms): 26 s on 16 vCPUs (Intel Xeon).", "melt, quench and vibrations of the glass with PET-MAD, 6 runs (115 atoms): 1,109 to 2,383 s each on 4 vCPUs (AMD EPYC, Intel Xeon).", "r²SCAN relaxation of the glass in our DFT code, 6 runs (115 atoms): 134 to 605 s each on 16 vCPUs (AMD EPYC, Intel Xeon).", "levels of the glass in our DFT code, once with HSE06 and twice with dielectric-dependent PBE0, 6 runs (115 atoms): 195 to 886 s each on 16 vCPUs (AMD EPYC, Intel Xeon).", "melt and quench of the insulator on the channel with PET-MAD, 10 runs (228 atoms): 553 to 1,497 s each on 16 vCPUs (AMD EPYC, Intel Xeon).", "r²SCAN relaxation of the stack in our DFT code, 10 runs (228 atoms): 93 to 312 s each on 16 vCPUs (AMD EPYC, Intel Xeon)."]}